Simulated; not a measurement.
{"formula": "Li2GeO3", "space_group": "Cmc2_1", "property": "the elastic constants, and the bulk, shear and Young's moduli", "method": {"name": "small strains, starting from the crystal as relaxed in r²SCAN", "program": "VASP 6.6.1", "run_in": "r²SCAN", "as_run": ["VASP strained the relaxed crystal, in r²SCAN."], "in_general": "The cell is strained slightly along each independent direction, its atoms are relaxed, and the elastic constants are read from the stresses, in the ground state's own method and magnetic order. The moduli are Hill's means for a dense polycrystal at 0 K. They say how a perfect crystal gives at first, and nothing of when it yields or breaks. Our DFT code, VASP or ABINIT gives the forces and stresses, and our own scripts fit the constants to them. Outside our DFT code they also relax the atoms, and they correct VASP's stress for its cutoff."}, "notes": ["VASP strained the relaxed crystal, in r²SCAN."], "structure": {"cell": {"a": 9.602, "b": 5.461, "c": 4.862}, "sites": [["Li", "8b", 0.175, 0.1581, 0], ["Ge", "4a", 0, 0.3212, 0.4918], ["O", "4a", 0, 0.3648, 0.8632], ["O", "8b", 0.1534, 0.1816, 0.3977]], "relaxed_in": "r²SCAN", "starting_structure": "a measured one from the Crystallography Open Database"}, "values": {"bulk_modulus_in_GPa": 77, "shear_modulus_in_GPa": 45, "Young's_modulus_in_GPa": 113}, "notes_on_the_results": {"notes": ["Elastic constants in GPa (atoms relaxed under strains of about 1%, x along a and y in the plane of a and b): C₁₁ = 138, C₁₂ = 47.0, C₁₃ = 50.9, C₂₂ = 130, C₂₃ = 46.4, C₃₃ = 139, C₄₄ = 55.4, C₅₅ = 45.4, C₆₆ = 38.0.", "A polycrystal, by Hill's mean: bulk modulus 77.2 GPa, shear modulus 44.9 GPa, Young's modulus 113 GPa, Poisson's ratio 0.26."]}, "run_times": {"this_calculation": ["The learned potential PET-OMat, finite-difference Hessian to precondition DFT's relaxation, 7 runs (12 atoms): 11 to 12 s each on 4 vCPUs (AMD EPYC), summing to 83 s.", "VASP, r²SCAN relaxation in a fixed cell for the elastic constants, 7 runs (12 atoms, 144 k-points): from 2.7 min (2 steps) to 9.4 min (4 steps) on 16 vCPUs, summing to 53 min.", "Together these used 14 vCPU-hours."]}}